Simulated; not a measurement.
{"formula": "K3CeAc2Se6", "space_group": "C2/m", "property": "magnetic ordering temperature, exchange couplings and magnons", "method": {"name": "r²SCAN+rVV10 fit to collinear orders' energies, with a classical Monte Carlo", "program": "The DFT code and UppASD 6.0.2", "known_error": "Our tests had too few crystals with such spins to give its error."}, "notes": ["These values belong to the calculated collinear order, which may well not be the real one, and another order would have others.", "The couplings are from the energies of collinear orders, with the relaxed crystal held. 10 runs were made, in cells of up to 24 atoms. The k-meshes have 12 to 18 points.", "The Curie–Weiss temperature is much rougher than an ordering temperature, and can have the wrong sign where couplings compete.", "With the same couplings, quantum spins S would have mean-field and Curie–Weiss temperatures (S + 1)/S times as large as these classical ones.", "The remaining notes are on the crystal's structure and ground state.", "r²SCAN leaves the 4f electron of trivalent Ce at the Fermi level, which can make an insulator a metal. A partly filled 4f shell has several states in r²SCAN, and a calculation can end in one that is up to 0.1 eV per atom above the lowest.", "r²SCAN+rVV10 can choose the wrong magnetic order, or give one to a crystal that really has none."], "caution": "Some of these results are doubtful; see the notes after them.", "values": {"curie_temperature_K": null}, "structure": {"cell": {"a": 7.779, "b": 13.476, "c": 7.991, "beta": 108.99}, "sites": [["K", "2a", 0, 0, 0], ["K", "4g", 0, 0.3326, 0], ["Ce", "2d", 0, 0.5, 0.5], ["Ac", "4h", 0, 0.1666, 0.5], ["Se", "4i", 0.2498, 0, 0.7189], ["Se", "8j", 0.2352, 0.3381, 0.7197]], "relaxed_in": "r²SCAN+rVV10", "starting_structure": "a calculated one from the Alexandria database"}, "ground_state": {"method": "r²SCAN+rVV10", "program": "dft", "energy_above_hull_meV_per_atom": 3, "magnetic_order": "ferromagnetic", "kind_of_order_is_decided_in_this_method": false}, "notes_on_the_results": {"notes": ["Because of the f moments of Ce, none of the figures below is given as a value.", "They are fitted to E = −Σ J e·e over pairs of unit vectors, so a positive J favours parallel spins. There are 4 couplings, out to 9.2 Å, which take in those of longer bonds. Of the couplings, 2 are too small to tell from none, and taken as none. The fit misses the energies by 0.01 meV per spin, where those energies span 0.11 meV per spin. The spins are Ce 1.0 μB, by the orders' net moments. Spin–orbit coupling is left out, and the functional describes the f moments of Ce badly, so what follows may be far from the truth.", "The chief couplings in meV, each with the first atom's number of such neighbours: Ce–Ce +0.03 (2 at 7.78 Å), +0.02 (4 at 7.78 Å).", "All of one atom's couplings add up to: Ce +0.15 meV.", "In the model this order is stable against every small turn, so no spiral, canting or other order lies lower.", "In a classical Monte Carlo (UppASD) it orders at 0.28 K, against 0.59 K in mean field. In one direction its order has next to no stiffness, since its layers or chains are hardly coupled or since couplings cancel, and a lone layer or chain of such spins never quite orders. So the Monte Carlo's figure is only an estimate: the temperature at which the order spreads across the finite sample that was simulated, or across one of its layers. Whether and where the real crystal orders would depend on its anisotropy and on quantum fluctuations, which are left out. The Curie–Weiss temperature is +0.59 K for these classical spins.", "Magnons, by UppASD's linear spin-wave theory without anisotropy: their band is 0.46 meV wide, and some spins twist almost freely, at least in one direction, so no stiffness is given for the long waves.", "The remaining notes are on the crystal's structure and ground state.", "The magnetic order is undecided, since the lowest states are too close to rank with confidence. The spins lie 7.8 Å or more apart and hardly couple, so they would be paramagnetic at all but the lowest temperatures.", "Beside the open 4f shell of trivalent Ce, the gap in r²SCAN+rVV10 usually opens at the 4f levels, and one of this size was typically a third of HSE06's in our tests."]}, "run_times": {"this_property": ["r²SCAN+rVV10 single point, 10 runs (24 atoms, spin-polarised): from 33 s (12 k-points) to 2.3 min (18 k-points) on 16 vCPUs, summing to 12 min.", "UppASD, classical Heisenberg Monte Carlo temperature scan with the model's ground state and spin waves (1 spin and 3 couplings per cell, supercells of some thousands of spins): 46 s on 16 vCPUs (AMD EPYC).", "Together these used 3.5 vCPU-hours."]}}